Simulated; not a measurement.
{"formula": "HfFeIrAl", "space_group": "F-43m", "property": "Mössbauer parameters", "of": {"nucleus": "57Fe"}, "method": {"name": "r²SCAN", "program": "dft", "known_error": "In our tests its isomer shifts missed 37 measured ones by 0.07 mm/s on average, and its splittings were typically a quarter off, but far more in FeSi, FeP and FeSe and where d orbitals are nearly degenerate."}, "notes": ["The parameters are for atoms at rest. Velocities are for the γ ray of 14.41 keV.", "The isomer shift is against α-iron, at room temperature, from the density at the nucleus by a straight line that is fitted to the measured shifts of 37 sites.", "The values leave out spin–orbit coupling.", "The remaining notes are on the crystal's structure and ground state.", "r²SCAN puts the magnetic metals Cr, Fe and Co too low in energy beside many of their compounds, so one that has been made can seem unstable, most of all where that element is among its competing phases.", "In an intermetallic compound, boride, carbide or silicide of a transition metal, the gap in r²SCAN can be too wide as well as too narrow."], "values": {"sites": {"Fe": {"isomer_shift_mm_per_s": 0.34, "quadrupole_splitting_mm_per_s": 0}}}, "structure": {"cell": {"a": 6.146}, "sites": [["Hf", "4a", 0, 0, 0], ["Fe", "4c", 0.25, 0.25, 0.25], ["Ir", "4d", 0.75, 0.75, 0.75], ["Al", "4b", 0.5, 0.5, 0.5]], "relaxed_in": "r²SCAN", "starting_structure": "a calculated one from the Open Quantum Materials Database"}, "ground_state": {"method": "r²SCAN", "program": "dft", "energy_above_hull_meV_per_atom": 50, "magnetic_order": "none"}, "notes_on_the_results": {"notes": ["By Löwdin's projections, Fe's d orbitals hold 7.04 electrons. These counts move charge from anions to cations, so they compare only between sites with like neighbours, and to about 0.03 electron."]}, "run_times": {"this_property": ["r²SCAN single point with electric field gradients (4 atoms, 9×9×9 k-mesh): 5 s on 4 vCPUs (AMD EPYC).", "r²SCAN single point (4 atoms, 9×9×9 k-mesh): 6 s on 4 vCPUs (AMD EPYC).", "Together these used 44 vCPU-seconds."]}}